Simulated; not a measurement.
{"formula": "EuCr2As2", "space_group": "I4/mmm", "property": "optical response and colour of a metal", "method": {"name": "r²SCAN", "program": "dft", "known_error": "In our tests on 21 metals, its reflectance near 633 nm missed the measured one by 4 percentage points in the median, but by 19 to 28 in copper, TiN and AuAl₂, and in an earlier test by 38 in VN."}, "notes": ["The spectrum is that of independent particles, without local fields or spin–orbit coupling. The free electrons' damping isn't calculated, but taken as 0.1 eV. The transitions between bands are smeared by 0.1 eV, and their lifetimes, which would smooth peaks and dips, are left out.", "A reflectance is a flat surface's at normal incidence, and the colour is that of its mirror reflection in daylight. They and ε are means over polarisations. The film is free-standing and has that mean ε, and the sunlight is AM1.5G. The sphere is far smaller than the wavelength, and a value for a range is a mean over photon energy.", "The lowest plasmon is taken as the first energy at which ε₁ rises through zero with an ε₂ under 2, or under 5 if that zero is sharp. The strongest peak of energy loss can lie far higher. Over 8 eV ε₁ often grazes zero, so the plasmon can be many eV wide, and another zero could have counted. Its energy hasn't been tested against measurement.", "The remaining notes are on the crystal's structure and ground state.", "r²SCAN puts Eu's filled 4f levels too high, which narrows the gap of a compound of divalent Eu or closes it, and its volume can be 5% too small.", "r²SCAN can give a metal moments that are too large, or that the real one lacks, and can choose the wrong order.", "r²SCAN's large moments on Cr made several metals' volumes over 5% too large in our tests."], "caution": "Some of these results are doubtful; see the notes after them.", "values": {"unscreened_plasma_energy_of_free_electrons_eV": 2.76, "least_unscreened_plasma_energy_over_polarisations_eV": 1.99, "polarisation_of_plasmon_and_onset": "across c", "lowest_plasmon_eV": 15.41, "interband_onset_eV": null, "reflectance_percent": {"450 nm": 36, "550 nm": 35, "633 nm": 36, "650 nm": 38}, "permittivity_at_633_nm": {"ε1": 3.2, "ε2": 9.7}, "interband_ε2": {"0.5 eV": 41, "0.75 eV": 26, "1 eV": 18, "1.25 eV": 12, "1.5 eV": 11, "2 eV": 9.2, "3 eV": 10, "5 eV": 9.0}, "colour_CIELAB": {"L*": 65, "a*": 1, "b*": -2, "C*": 2}, "sunlight_absorbed_by_an_opaque_piece_percent": 56, "daylight_through_a_10_nm_film_percent": 42, "width_of_hyperbolic_range_eV": 0.0, "absorption_of_a_small_sphere_in_water_um2_per_um3": {"400 to 700 nm": 15, "700 to 1350 nm": 10}, "mean_interband_ε2_from_800_to_2500_nm": 20}, "structure": {"cell": {"a": 4.045, "c": 12.203}, "sites": [["Eu", "2a", 0, 0, 0], ["Cr", "4d", 0, 0.5, 0.25], ["As", "4e", 0, 0, 0.3728]], "relaxed_in": "r²SCAN", "starting_structure": "a calculated one from the Materials Project"}, "ground_state": {"method": "r²SCAN", "program": "dft", "energy_above_hull_meV_per_atom": 0, "magnetic_order": "antiferromagnetic"}, "notes_on_the_results": {"notes": ["The free electrons' plasma energy is 2.76 eV (3.1 across c and 2.0 along c). The plasmon is given for light polarised across c, where the crystal conducts best. That polarisation's ε₁ first rises through zero at 1.37 eV, but with an ε₂ of 10 that is too damped to count as a plasmon. The lowest zero that is sharp, or has little loss, is the plasmon at 15.41 eV.", "For light polarised across c, the ε₂ of the transitions between bands is already over 1 at 0.3 eV, the lowest energy that is looked at, so no onset is given. A clear window, in which it stays under 1 just above the plasmon, is looked for only where the plasmon lies under 5 eV.", "At 633 nm, depending on the polarisation, the reflectance runs from 32 to 42%, a contrast of 9 points by the unrounded values.", "The absorption of a small sphere of it in water has no strong, clear peak between 0.5 and 5 eV, but rises to 44 μm² per μm³ by 5 eV. The sphere's plasmon needs ε₁ near −3.5 and a small ε₂.", "From 3.68 eV to 4.19 eV, ε₁ is negative for one polarisation and positive for another, and that is the widest of several such stretches. But to count as hyperbolic it has to be larger in size than ε₂ in both, and no such range is 0.05 eV wide. Within that stretch it comes nearest at 3.92 eV, where ε is 2.9 + 7.4i across c and −0.72 + 9.1i along c.", "These are the figures of the magnetic order that is given, and can change much with that order. The plasma energy and colour can be far off if the moments are false. Its magnetic order, with its orbitals, has less symmetry than the structure, and so adds to any difference between polarisations. Domains, or warmth, would average that part out. r²SCAN misplaces the f levels of Eu, so the transitions from or to them are unreliable.", "The remaining notes are on the crystal's structure and ground state.", "In its magnetic order, a distortion shifts atoms by up to 0.01 Å, which is averaged out in the structure that is given."]}, "run_times": {"this_property": ["r²SCAN single point with independent-particle optics (10 atoms, 432 k-points, 102 empty bands, spin-polarised): 23 min on 16 vCPUs (AMD EPYC)."]}}